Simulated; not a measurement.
{"formula": "CuMo2SbO8", "space_group": "C2/c", "property": "large polarons", "method": {"name": "r²SCAN, by Fröhlich's model and Feynman's solution of it, from the band masses, the Born charges and the vibrations at Γ", "program": "dft", "known_error": "In our tests on six simple semiconductors and halides, the electrons' coupling lay within 20% of the value that follows from measurements in five (listed by Devreese, arXiv:cond-mat/0004497) and was half of it in CuCl (whose measured phonon we took from memory), and holes, edges of d or f bands and compounds of Pb, Bi or Po weren't tested."}, "notes": ["Spin–orbit coupling is left out. Where an edge is made of the levels of Sb, other than s levels, it can change that carrier's mass severalfold, and the other values change with the mass.", "Masses are in electron masses, at the polar phonons' energy from each band edge, and α is the Fröhlich coupling. The model leaves out short-range forces, which can trap a carrier whatever its α.", "Here k is in the reciprocal vectors of the cell that is given.", "The remaining notes are on the crystal's structure and ground state.", "r²SCAN binds monovalent Cu in oxides too weakly against divalent Cu and the metal, by about 0.1 eV for each Cu atom in our test against measurement. So it makes Cu₂O unstable against CuO and Cu, though the real one is stable.", "r²SCAN puts Cu's and Ag's filled d levels too high, so such a compound's gap is typically 0.8 to 1.5 eV too narrow, and can close."], "caution": "Some of these results are doubtful; see the notes after them.", "structure": {"cell": {"a": 21.811, "b": 4.907, "c": 5.561, "beta": 100.56}, "sites": [["Cu", "4c", 0.25, 0.25, 0], ["Mo", "8f", 0.1379, 0.2425, 0.2758], ["Sb", "4e", 0, 0.6915, 0.25], ["O", "8f", 0.0525, 0.4108, 0.1179], ["O", "8f", 0.1049, 0.0365, 0.4834], ["O", "8f", 0.1613, 0.4583, 0.9512], ["O", "8f", 0.2112, 0.0823, 0.2802]], "relaxed_in": "r²SCAN", "starting_structure": "a measured one from the Crystallography Open Database"}, "values": {"electron_frohlich_coupling": 1.96, "electron_polaron_binding_meV": 105, "electron_polaron_mass_m_e": 3.4, "hole_frohlich_coupling": null, "hole_polaron_binding_meV": null, "hole_polaron_mass_m_e": null, "mean_longitudinal_polar_phonon_meV": 53}, "ground_state": {"method": "r²SCAN", "program": "dft", "energy_above_hull_meV_per_atom": 4, "magnetic_order": "none"}, "notes_on_the_results": {"notes": ["ε∞ is 8.67 and ε₀ is 24.6, and 1/ε∞ − 1/ε₀, as a mean over directions, is 0.0745. The longitudinal polar modes that screen most lie between 20 and 101 meV. One mean stands for them only roughly.", "Electrons, at a point near k = (0.11, 0.24, 0): the conductivity mass is 2.1, and α uses ⟨√m⟩² = 2.3. Summed over the polar modes, α is 1.96, and with a mean phonon of 52 meV the length √(ħ/2mω) is 5.7 Å. The polaron is bound by 105 meV, and its mass is 3.4. With the band's anisotropy, the coupling adds to the polaron's mass, to first order, as α = 2.55 would in a round band. By direction and band, the masses run from about 0.86 to 14 or more, so one mass stands for them only roughly. So heavy a carrier, with so short a length, may really be a small polaron, which this model doesn't describe.", "Holes, at a point near k = (1, 0.46, 0): the conductivity mass is 6.4, and α uses ⟨√m⟩² = 6.7. Summed over the polar modes, α is 3.33, and with a mean phonon of 53 meV the length √(ħ/2mω) is 3.3 Å. The polaron is bound by 185 meV, and its mass is 14. By direction and band, the masses run from about 3.1 to 19 or more, so one mass stands for them only roughly. So heavy a carrier, with so short a length, may really be a small polaron, which this model doesn't describe. The band is no ellipsoid, and by a rough estimate its warping could change the polaron's mass by a tenth to a fifth. None of these numbers for the holes counts as a value, since in r²SCAN another valley at a point near k = (0.5, 0, 0.45), or a flat stretch of the band, lies within 0.05 eV of their edge, and the model leaves that out.", "Each band within 0.12 eV of an edge is calculated out to 0.4 Å⁻¹ from it, and interpolated smoothly between the calculated directions. The conductivity mass is from the carriers' mean squared speed in those bands, by Boltzmann's weights. Their kT is set to two fifths of the phonons' energy, so that a parabolic band's current would be carried at that energy.", "For the coupling and the range of masses, a band is taken as a parabola in each direction, which understates α and the polaron's mass where it flattens further out. Where it doesn't reach the phonons' energy, the parabola is fitted where it comes nearest to that, and is rough. In the coupling, a split-off band counts by its Boltzmann factor at 300 K, or is left out if it's over 0.04 eV away and flat in some direction. A polaron's mass is the conductivity mass times the factor that Feynman's whole solution gives for the ellipsoid that best fits its band.", "With so narrow a calculated gap, ε∞ and a light band's mass can be far off, and the polarons' values with them."]}, "run_times": {"this_property": ["r²SCAN DFPT Γ-point phonons, permittivity and Born charges with their ground state (24 atoms, 100 k-points, further k-points of its own for the field's response): 3.9 min on 16 vCPUs (Intel Xeon).", "r²SCAN single point with band energies, 6 runs (24 atoms, 100 k-points): from 10 s (bands at 1 k-point) to 54 s (bands at 392 k-points) on 16 vCPUs (Intel Xeon), summing to 2.6 min.", "Together these used 1.7 vCPU-hours."]}}